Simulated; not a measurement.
{"material": "amorphous Hf₅₂Al₄₈ oxide", "nominal_atomic_percent": {"Al": 17.39, "Hf": 18.84, "O": 63.77}, "how_its_cells_were_made": "The learned potential PET-MAD-S 1.6 cooled 6 melts of about 101 atoms (starting temperature 4100 to 4400 K) at 90 to 97 K/ps, with its pressure corrected to DFT's, to 45% of their starting temperature, and then to 300 K in a few ps. VASP, in r²SCAN+rVV10 without spin, then relaxed each glass's atoms and volume at 0 K. Springs kept the hot anions from pairing. So fast a quench leaves more disorder than a real glass has, and the composition may really crystallise or unmix.", "cell": "Number 5 of 6. One cell's values scatter about the glass's.", "atoms_in_the_cell": {"Al": 18, "Hf": 19, "O": 65}, "structure": {"method": "A learned potential's quench, last relaxed in r²SCAN+rVV10 by our DFT code.", "cubic_cell_side_angstrom": 10.525, "positions_angstrom": {"Al": [[5.44, 8.62, 8.19], [8.13, 1.34, 1.53], [2.98, 6.71, 4.0], [10.48, 2.77, 0.92], [4.49, 3.46, 8.33], [4.63, 0.88, 7.0], [1.46, 9.28, 9.1], [6.02, 2.84, 6.07], [8.83, 3.16, 7.74], [6.51, 0.13, 4.3], [3.17, 8.46, 6.38], [0.44, 5.35, 9.42], [7.44, 3.85, 0.05], [9.39, 0.16, 9.02], [8.76, 6.54, 0.77], [0.74, 9.64, 4.19], [5.82, 6.97, 6.09], [2.1, 5.28, 1.43]], "Hf": [[8.97, 1.68, 4.35], [8.52, 9.23, 6.67], [4.86, 1.81, 0.76], [5.32, 6.01, 0.46], [5.68, 7.88, 3.3], [7.88, 6.08, 8.44], [1.26, 0.79, 6.51], [0.35, 10.22, 1.16], [3.42, 0.69, 3.57], [0.15, 4.9, 3.51], [7.13, 9.35, 10.51], [2.61, 3.62, 5.96], [3.08, 6.21, 8.65], [1.76, 2.35, 9.01], [4.96, 4.24, 3.09], [3.87, 8.9, 0.85], [8.89, 7.8, 3.41], [7.96, 4.92, 5.32], [0.24, 6.61, 6.28]], "O": [[10.35, 8.98, 2.75], [10.12, 10.26, 7.32], [6.63, 7.54, 9.23], [7.35, 9.09, 3.58], [8.33, 8.13, 1.23], [7.36, 5.61, 0.23], [2.27, 9.83, 5.36], [3.79, 4.93, 1.41], [3.54, 4.95, 4.27], [5.85, 5.95, 2.48], [7.04, 6.77, 4.6], [1.05, 4.84, 5.32], [3.72, 2.43, 9.76], [0.38, 3.67, 9.84], [2.43, 2.09, 4.72], [6.58, 8.46, 6.73], [6.57, 0.79, 0.68], [1.78, 5.92, 10.37], [5.14, 9.6, 9.71], [5.96, 3.55, 0.95], [7.35, 1.3, 3.17], [0.84, 2.67, 7.04], [4.49, 7.45, 4.96], [0.04, 0.65, 4.85], [1.72, 0.38, 8.51], [4.99, 9.89, 3.76], [0.93, 3.93, 1.87], [5.8, 8.2, 1.25], [1.0, 1.47, 0.32], [6.34, 3.88, 4.53], [1.64, 6.19, 2.88], [9.54, 6.23, 9.78], [9.38, 1.85, 8.7], [3.12, 1.77, 7.12], [7.71, 4.0, 8.87], [8.67, 2.96, 0.87], [1.75, 10.41, 2.87], [9.41, 6.04, 2.28], [8.87, 0.12, 0.45], [9.1, 7.36, 7.33], [10.39, 9.39, 9.77], [9.19, 3.65, 4.09], [9.83, 1.43, 2.38], [2.0, 9.2, 0.27], [1.1, 5.92, 7.93], [7.9, 0.24, 5.45], [7.87, 9.83, 8.62], [4.34, 9.7, 7.13], [9.25, 4.84, 7.04], [5.38, 1.27, 5.37], [4.44, 7.19, 7.4], [4.33, 2.35, 2.68], [10.01, 8.56, 5.16], [2.04, 7.29, 5.45], [9.51, 6.18, 4.69], [3.93, 7.23, 10.17], [5.65, 2.11, 7.83], [6.71, 5.62, 6.84], [2.19, 8.19, 7.96], [4.87, 5.01, 9.22], [4.59, 3.88, 6.5], [3.88, 0.26, 1.51], [3.65, 7.79, 2.6], [7.87, 2.86, 6.22], [2.75, 4.13, 8.14]]}}, "density": {"method": "The volume that VASP's r²SCAN+rVV10 gave after the learned potential's quench.", "known_error": "It was 4% from the measured density (root mean square) in 45 oxide glasses and dense films.", "g_per_cm3": 7.0}, "thermal_conductivity": {"method": "Calculated by the harmonic theory of Allen and Feldman, in r²SCAN+rVV10 without spin, by our plane-wave PAW DFT code. That relaxed the cell's atoms again at its volume, to 0.003 eV/Å, and found its force constants by perturbation theory, at 500 eV and Γ. They were interpolated to 4×4×4 wavevectors, with the long-ranged forces of the Born charges. A mode's diffusivity sums its couplings to the others by the heat flux, and we gave that sum's delta function a Gaussian's standard deviation of 1.3 meV, which is four spacings of the lower half of the modes. The modes have Bose–Einstein statistics, and the structure is frozen at every temperature. Anharmonicity, the long free paths of sound waves, any electrons' heat and a film's interfaces are left out.", "known_error": "It usually reads low, and it failed its check on films. For about 55 bulk oxide glasses at room temperature, it gave a median 0.8 of the measured value, and 0.65 to 1.1 for eight in ten. About a quarter of those were measured as diffusivities, which we multiplied by our own heat capacities. For 19 oxide and nitride films the median was 0.8 too, but that range was 0.5 to 1.6, and it predicted the changes between one laboratory's films no better than assuming none. In–Zn and In–Ga–Zn oxides read 0.45 to 0.75, and no oxide of Hf or Zr could be checked. Other temperatures are nearly unchecked, and the cold values can be much lower still, as Si₃N₄'s was at 100 K.", "at_300_k_w_per_m_k": 0.902, "along_x_y_and_z_at_300_k_w_per_m_k": [0.92, 0.897, 0.888], "by_temperature_w_per_m_k": {"100 K": 0.375, "150 K": 0.556, "200 K": 0.704, "250 K": 0.818, "300 K": 0.902, "400 K": 1.01, "500 K": 1.07, "600 K": 1.11}}, "dielectric_response": {"method": "Perturbation theory in r²SCAN+rVV10 by our DFT code, on a shifted 2×2×2 mesh, with the ions' part from the harmonic modes at Γ. One soft mode can dominate that part in a cell.", "known_error": "These weren't themselves checked against measurements. In 356 oxide cells both constants were a median 2% above those of a method in VASP, whose static constant erred by about 25% against measured oxides. That one was 1.6 to 1.8 times too high for five of nine films with much La or Zr, and only 0.4 to 0.6 of the four highest measured constants, those of Nb₂O₅, SrTa₂O₆, LaLuO₃ and a bismuth borate.", "electronic_dielectric_constant": 3.74, "static_dielectric_constant": 13.8, "mean_born_charges_e": {"Al": 2.91, "Hf": 4.83, "O": -2.22}}, "run_times": ["r²SCAN+rVV10 relaxation, perturbation theory with a field and Allen–Feldman sums in our DFT code (102 atoms): 557 s on 16 vCPUs (AMD EPYC)."]}